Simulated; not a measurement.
{"formula": "La12MgFe6", "space_group": "Im-3", "property": "electric field gradients and quadrupole couplings", "method": {"name": "r²SCAN", "program": "dft", "known_error": "In our tests on 74 crystals, none a known magnet or with a U, 83 quadrupole couplings lay typically 10% from the measured ones, but small ones can be far off, and in four salts with nearly degenerate d orbitals Fe's Mössbauer splittings were mostly 1.6 to 3 times too large."}, "notes": ["The gradients are for atoms at rest. Vzz is the tensor's principal value of largest size. A coupling is the size of eQVzz/h, for the isotope's tabulated quadrupole moment Q (Stone, IAEA, INDC(NDS)-0833, 2021).", "The remaining notes are on the crystal's structure and ground state.", "r²SCAN puts the magnetic metals Cr, Fe and Co too low in energy beside many of their compounds, so one that has been made can seem unstable, most of all where that element is among its competing phases.", "r²SCAN can give a metal moments that are too large, or that the real one lacks, and can choose the wrong order."], "caution": "Some of these results are doubtful; see the notes after them.", "values": {"sites": {"La": {"Vzz_1e21_V_per_m2": -11.1, "asymmetry": 0.17, "isotope": "139La", "quadrupole_coupling_size_MHz": 55.3, "highest_NQR_line_MHz": 11.8}, "Mg": {"Vzz_1e21_V_per_m2": -0.17, "asymmetry": 0.26, "isotope": "25Mg", "quadrupole_coupling_size_MHz": 0.835, "highest_NQR_line_MHz": 0.247}, "Fe": {"Vzz_1e21_V_per_m2": 3.2, "asymmetry": 0.25}}}, "structure": {"cell": {"a": 10.346}, "sites": [["La", "24g", 0, 0.1975, 0.3022], ["Mg", "2a", 0, 0, 0], ["Fe", "12e", 0.1078, 0, 0.5]], "relaxed_in": "r²SCAN", "starting_structure": "a guess, made by putting other elements into a known structure and scaling its cell"}, "ground_state": {"method": "r²SCAN", "program": "dft", "energy_above_hull_meV_per_atom": 155, "magnetic_order": "antiferromagnetic", "kind_of_order_is_decided_in_this_method": false}, "notes_on_the_results": {"notes": ["At Mg and Fe, a coarser mesh of k-points may change the gradient by up to a quarter, or by 0.04 × 10²¹ V/m² where it is small.", "The gradients are those of the magnetic state, whose order, uneven filling of the orbitals or slight distortion can give a site a gradient or an asymmetry that the structure's symmetry forbids. Where it makes a site's atoms differ, the largest is given. Vzz runs from −11.1 to −9.0 at La and from +2.68 to +3.20 at Fe. An NQR line leaves out the hyperfine field of that order, which would split it.", "The remaining notes are on the crystal's structure and ground state.", "The magnetic order is undecided, since the lowest states are too close to rank with confidence.", "A non-collinear magnetic order, of which none was calculated, is likely to be lower.", "In its magnetic order, a distortion strains the crystal by up to 1.3% and shifts atoms by up to 0.04 Å, which is averaged out in the structure that is given."]}, "run_times": {"this_property": ["r²SCAN single point with electric field gradients, 2 runs (38 atoms, spin-polarised): 3.0 min (96 k-points) and 3.5 min (54 k-points) on 16 vCPUs."]}}